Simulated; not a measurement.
{"formula": "Cs2RbCrCl6", "space_group": "Fm-3m", "property": "magnetocrystalline anisotropy and orbital moments", "method": {"name": "r²SCAN with spin–orbit coupling, in the projected form, by second variation", "program": "dft", "known_error": "On insulators with first-row d³ or high-spin d⁵ ions in our tests, it missed the measured anisotropy by up to 0.35 meV per magnetic atom. On eight of those in the DFT code, second variation missed by up to 0.13 meV, which was half of that crystal's measured value, and gave the wrong sign for one with a tiny anisotropy. r²SCAN has no unique form for spins that can tilt. On 60 random magnets with small cells, in the DFT code but with older PAW data and coarser k-meshes, the spin–orbit part in its multicollinear form, which we trust less, differed from the projected form's by a median of 21%, and had the other sign for 6. In the projected form, second variation came within 10% of self-consistent runs for 56 of the 58 of those that had both."}, "notes": ["In the calculated order, spins are opposed in half of the Cr–Cr pairs at 7.61 Å and in all at 10.77 Å. The real crystal's pattern can be another.", "Spin–orbit coupling is added to the collinear state by second variation. In r²SCAN the spin moments within atomic spheres are Cr ±2.69 μB. This calculation leaves out the U, so its moments and gap differ from the ground state's. Without spin–orbit coupling, and on a rough k-mesh, the gap is about 3.0 eV.", "The anisotropy is for 0 K, and includes the dipolar energy. We haven't tested the orbital moments against measurements.", "The remaining notes are on the crystal's structure and ground state.", "In our tests on five chlorides and bromides, the gap in r²SCAN with a U was up to 1.5 eV too narrow.", "r²SCAN+U+rVV10 can choose the wrong magnetic order, or give one to a crystal that really has none."], "caution": "Some of these results are doubtful; see the notes after them.", "values": {"anisotropy_constant_MJ_per_m3": -0.0046, "anisotropy_energy_meV_per_magnetic_atom": -0.009, "easy_plane_at_right_angles_to": "[1 1 −1]", "direction_is_clear_of_the_known_error": false, "orbital_moments_μB": {"spins along [1 1 −1]": {"Cr": -0.017}, "spins along [1 −1 0]": {"Cr": -0.017}}}, "structure": {"cell": {"a": 10.765}, "sites": [["Cs", "8c", 0.25, 0.25, 0.25], ["Rb", "4a", 0, 0, 0], ["Cr", "4b", 0.5, 0.5, 0.5], ["Cl", "24e", 0.2816, 0, 0]], "relaxed_in": "r²SCAN+U+rVV10 (U = 1 eV on Cr)", "starting_structure": "a calculated one from the Alexandria database"}, "ground_state": {"method": "r²SCAN+U+rVV10", "program": "dft", "energy_above_hull_meV_per_atom": 11, "magnetic_order": "antiferromagnetic"}, "notes_on_the_results": {"notes": ["The spins come out lying in the plane at right angles to [1 1 −1]. Along [1 1 −1] they cost 0.0090 meV per magnetic atom more, so K = −0.0046 MJ/m³. K is less than semilocal functionals usually miss by in an insulator, so which direction is easier isn't settled. The order has less symmetry than the crystal, and this is for the domain whose spins are reversed by the shortest step along [110] and kept by that along [011].", "In meV per magnetic atom, the energy along [1 −1 0] less that along [1 1 −1] is made of −0.0005 from spin–orbit coupling in second variation and −0.0084 from the dipolar fields between the atoms (without a sample's shape). Half the change in each element's spin–orbit energy is Cs −0.0002, Rb −0.0001, Cr −0.0002, Cl +0.0000. That splits what two elements cause together equally between them, and would add up to the first part if second order were exact.", "Orbital moments are means over a site's atoms, projected on orthogonalised (Löwdin) atomic orbitals, in second variation, and positive where parallel to the atom's spin.", "The dipolar part is summed over the spin density of the run without spin–orbit coupling. It leaves out each atom's field on itself, taking an atom to be all the points that lie nearest to it.", "In its projected form, r²SCAN sees the spin density only along the direction that is being tested, so a tilt of the spins away from that direction has no exchange field.", "The finest k-mesh has 200 points, with a smearing of 0.05 eV. The directions are compared by their free energies at that smearing. The PAW data and the cutoff, of 528 eV, are the defaults of the DFT code.", "The remaining notes are on the crystal's structure and ground state.", "The spins lie 7.6 Å or more apart and hardly couple, so they would be paramagnetic at all but the lowest temperatures."]}, "run_times": {"this_property": ["r²SCAN single point (20 atoms, 25 k-points, spin-polarised): 19 s on 8 vCPUs (Intel Xeon).", "NumPy and SciPy, dipolar sum over the spin density: 18 s on 8 vCPUs (Intel Xeon).", "r²SCAN single point with force-theorem magnetic anisotropy, continued from the converged state, 2 runs (20 atoms, 25 k-points, spin-polarised): 58 s and 2.4 min (200-point k-mesh for the non-self-consistent bands) on 8 vCPUs (Intel Xeon).", "Together these used 32 vCPU-minutes."]}}